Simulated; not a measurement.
{"title": "Ti dissolved in Ta", "series": ["Guests in Ta, on the host's site", "Ti in elemental metals, on the host's site"], "method": "Plane-wave PAW DFT in our DFT code, in a neutral periodic cell of the ideal crystal, of fixed size, at 0 K, with no zero-point energy or spin–orbit coupling. The learned potential PET-OMat-S 1.0 proposed starting structures, and gives none of the values. r²SCAN relaxed them with quicker settings: a 2×2×2 k-mesh, a smearing of 0.2 eV, coarser grids, larger cores for a host's late metals, and plane waves that fade out around 390 eV. r²SCAN's energies are single points at those structures, on a 5×5×5 mesh (interpolated from a coarser one) with that cutoff at 390 eV and a search for lower electronic and magnetic states, and are extrapolated from a smearing of 0.1 eV to none. PBEsol, RPBE and optB86b-vdW gave single points on the coarse mesh, with spin only where r²SCAN has moments and with those structures stretched to each one's own lattice, and take r²SCAN's correction for the mesh. Tantalum has 13 valence electrons.", "definitions": "A solution energy is that of putting one guest atom in the crystal, and is positive where that costs energy. The guest comes from hexagonal close-packed Ti. A removed host atom joins the host. A relaxation volume is by how much the defect would swell a free crystal, from the cell's pressure. The strain energy is roughly what that swelling would take off the solution energy, and hasn't been taken off. A route's highest saddle includes the making of any vacancy, and so is its activation energy in equilibrium, along its easiest direction. Routes and sites that aren't listed aren't compared, and may be lower.", "known_errors": "These solution energies haven't been checked against measurements. In metals, solutes' activation energies by vacancies were on average 6% off the measured ones, and their differences 74%. That misses our mark for the differences. In tests, a final mesh 1.6 times as dense moved 9 solution energies by 0.03 eV on average (0.9% of their size, and 0.06 eV at most). Cells of twice the size moved 15 solution energies by 0.05 eV on average (1.4% of their size, and 0.19 eV at most). VASP in our DFT code's place moved 9 solution energies by 0.01 eV on average (0.3% of their size, and 0.03 eV at most).", "host": {"name": "Ta", "structure": "body-centred cubic", "space_group": "Im-3m (229)", "r²SCAN lattice constants, Å": [3.305, 3.305, 3.305], "r²SCAN bulk modulus, GPa": 201, "supercell": "108 sites, at least 14.02 Å from their images"}, "sites": {"on the Ta site": {"solution energy, eV": {"r²SCAN": 0.22, "PBEsol": 0.19, "RPBE": 0.2, "optB86b-vdW": 0.19}, "agreement": "r²SCAN, PBEsol, RPBE and optB86b-vdW put it from 0.19 to 0.22 eV, a spread of 14% of r²SCAN's value.", "in r²SCAN": {"guest's nearest atoms' distances, Å": {"Ta": [2.87, 2.87, 2.87, 2.87, 2.87, 2.87, 2.87, 2.87, 3.28, 3.29, 3.29, 3.29, 3.29, 3.29]}, "guest's Bader charge, e": 1.05, "guest's Bader volume, Å³": 11.3, "guest's moment, μB": 0.0, "relaxation volume, Å³": -0.9, "those distances in the perfect crystal, Å": {"Ta": [2.86, 2.86, 2.86, 2.86, 2.86, 2.86, 2.86, 2.86, 3.31, 3.31, 3.31, 3.31, 3.31, 3.31]}, "guest's distance from the site, Å": 0.0, "largest move of a host atom, Å": 0.02, "strain energy of the fixed cell, eV": 0.0, "atoms around the guest (x y z from it, Å)": "Ta 1.66 -1.66 1.66; Ta 1.66 1.66 1.66; Ta -1.66 -1.66 1.66; Ta -1.66 -1.65 -1.66; Ta 1.66 -1.66 -1.66; Ta -1.66 1.66 1.66; Ta -1.66 1.66 -1.66; Ta 1.66 1.66 -1.66; Ta 0.00 -3.28 0.00; Ta 0.00 0.00 3.29; Ta 0.00 3.29 0.00; Ta -3.29 0.00 0.00; Ta 3.29 0.00 0.00; Ta 0.00 0.00 -3.29"}}}, "compared": {"each route's highest saddle over the guest on its lowest site, eV": {"by vacancies": {"r²SCAN": 3.78, "PBEsol": 3.93, "RPBE": 3.51, "optB86b-vdW": 3.84}}}, "run_times": ["r²SCAN relaxation of the perfect supercell, in our DFT code (108 atoms): 93 s on 16 vCPUs (AMD EPYC).", "r²SCAN single points at the full cutoff, on the fine mesh with a search for lower electronic states, and on the coarse mesh, in our DFT code, 2 runs (108 atoms): 811 to 1,313 s each on 16 vCPUs (AMD EPYC).", "single points in PBEsol, RPBE, optB86b-vdW, in our DFT code, 2 runs (108 atoms): 147 to 322 s each on 8 vCPUs (AMD EPYC).", "relaxations of a reference crystal or molecule in each functional, in our DFT code, 4 runs (1 to 2 atoms): 5 to 12 s each on 8 vCPUs (AMD EPYC).", "a search for single sites' forms with the learned potential PET-OMat-S 1.0, which only proposes structures (108 atoms): 61 s on 4 vCPUs (AMD EPYC).", "r²SCAN relaxations of one site, in our DFT code (108 atoms): 376 s on 8 vCPUs (AMD EPYC)."]}